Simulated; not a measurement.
{"formula": "Ru6CuP4", "space_group": "P-6m2", "property": "Mössbauer parameters", "of": {"nucleus": "99Ru"}, "method": {"name": "r²SCAN", "program": "dft", "known_error": "In our tests its isomer shifts missed 11 measured ones by 0.06 mm/s on average, of a range of 1.9."}, "notes": ["The parameters are for atoms at rest. Velocities are for the γ ray of 89.4 keV. The coupling is eQVzz, for the excited level's tabulated quadrupole moment Q of +231 mb (Stone, IAEA, INDC(NDS)-0833, 2021). A site's number counts its element's sites in the structure's order.", "The isomer shift is against Ru metal, from the density at the nucleus by a straight line that is fitted to the measured shifts of 11 sites. Four of those are complex ions, which we calculated in salts of our own choice. We haven't compared this nucleus's calculated couplings with measured ones."], "structure": {"cell": {"a": 7.024, "c": 3.43}, "sites": [["Ru", "3j", 0.5389, 0.4611, 0], ["Ru", "3k", 0.1921, 0.8079, 0.5], ["Cu", "1a", 0, 0, 0], ["P", "1c", "1/3", "2/3", 0], ["P", "3k", 0.8176, 0.1824, 0.5]], "relaxed_in": "r²SCAN", "starting_structure": "a calculated one from the Alexandria database"}, "values": {"sites": {"Ru1": {"isomer_shift_mm_per_s": -0.4, "quadrupole_coupling_mm_per_s": -0.55, "Vzz_1e21_V_per_m2": -7.08, "asymmetry": 0.02, "Vzz_axis": "at right angles to c (towards a neighbouring P)"}, "Ru2": {"isomer_shift_mm_per_s": -0.48, "quadrupole_coupling_mm_per_s": -0.59, "Vzz_1e21_V_per_m2": -7.63, "asymmetry": 0.18, "Vzz_axis": "at right angles to c"}}, "mean_isomer_shift_mm_per_s": -0.44}, "ground_state": {"method": "r²SCAN", "program": "dft", "energy_above_hull_meV_per_atom": 80, "magnetic_order": "none"}, "notes_on_the_results": {"notes": ["By Löwdin's projections, Ru1's d orbitals hold 7.40 electrons, and dxy + dx²−y² − (dxz + dyz)/2 − dz² is −0.04, with z along the axis of Vzz; Ru2's d orbitals hold 7.49 electrons, and dxy + dx²−y² − (dxz + dyz)/2 − dz² is +0.08, with z along the axis of Vzz. These counts move charge from anions to cations, so they compare only between sites with like neighbours, and to about 0.03 electron. A positive imbalance makes Vzz more positive, but uneven p orbitals, which aren't counted, often outweigh it."]}, "run_times": {"this_property": ["r²SCAN single point with electric field gradients, 2 runs (11 atoms): 26 s (686 k-points) and 44 s (1,539 k-points) on 4 vCPUs (AMD EPYC).", "r²SCAN single point (11 atoms, 686 k-points): 33 s on 4 vCPUs (AMD EPYC).", "Together these used 6.9 vCPU-minutes."]}}